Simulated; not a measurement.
{"material": "amorphous Ga₀.₆Sc₀.₄O₁.₅ on GaN", "family": "amorphous insulators on GaN and silicon carbide", "design": {"channel": "GaN", "host": "Ga", "guest": "Sc", "share": 0.4, "nitrogen": 0}, "what": "one periodic stack of amorphous Ga₀.₆Sc₀.₄O₁.₅ and GaN(0001), with two interfaces", "formula": "Ga150Sc20H18N120O84", "method": "Quenched from the melt with the learned potential PET-MAD, and partly relaxed in r²SCAN with the channel's inner planes held. The barriers use this stack's line-up, HSE06 edges for the channel, and dielectric-dependent PBE0 edges for the vibrating glass. The channel is two mirrored halves, whose backs are capped with hydrogen and face each other across a gap.", "check_against_measurements": {"summary": "Barriers for holes were compared with 18 photoemission values from three groups, mostly of simple oxides on GaN. A change of insulator within one group's values was 0.63 eV off, against 1.03 eV for predicting no change, but among the metal oxides alone it was hardly better than predicting no change. Barriers for electrons failed the same check (1.6 eV off, no better than no change), and oxynitrides, the interface's own dipole and the other properties are unchecked.", "properties": {"barrier for holes": {"bar": "missed, with an error in a change of 0.63 eV, where 0.5 was allowed and predicting no change gives 1.03", "least_change_taken_as_resolved": "0.65 eV"}}, "failed": {"barrier for electrons": "an error in a change of 1.63 eV, against a bar of 0.50 and 1.60 for predicting no change"}}, "known_limit": "Against 12 measured cases on GaN and SiC, ten of this method's conduction edges were within about 0.8 eV, as often high as low. MgO's was about 3 eV too low, and that of an oxide of Al and Ti 1.5 eV too high. So a change in the barrier for electrons between insulators was no better than predicting none.", "caveats": ["By our own rule, a cell is partly crystallised if its cations' strongest Bragg peak is over half a perfect crystal's. Glassy ones have 0.15 to 0.4 of it, and some lie between.", "The hybrid's gaps of these glasses can miss those of real films by about 2 eV either way. Silica's is 9.9 eV against a measured 8.9 (Afanas'ev and Stesmans, 2000), and MgO's barriers on GaN are 2.3 eV for holes and 0.1 for electrons, against a measured 1.2 and 2.8 (Supardan and colleagues, 2019)."], "against_photoemission": "This very pair wasn't compared. In the check's Ga₂O₃ on GaN, the insulator's conduction edge over the channel's valence edge is 0.38 eV below one group's measured value, and the barrier for holes is within 0.1 eV of one group's measured value. This design may miss by another amount.", "quench_ps": 14.1, "partly_crystallised": false, "strongest_bragg_peak_of_the_cations": 0.23, "barriers_ev": {"electrons": 1.026, "holes": 1.172}, "r2scan_gap_at_one_k_point_ev": 1.871, "largest_force_left_ev_angstrom": 0.081, "structure_from_learned_potential": {"lattice_angstrom": [[9.567, 5.524, 0.0], [-9.567, 5.524, 0.0], [0.0, 0.0, 46.3]], "sites_fractional": [["Ga", 0.0019, 0.4986, 0.6049], ["Ga", 0.1651, 0.8319, 0.6077], ["Ga", 0.997, 0.9981, 0.6074], ["Ga", 0.1643, 0.3289, 0.606], ["Ga", 0.3319, 0.6649, 0.6058], ["Ga", 0.3315, 0.1665, 0.6077], ["Ga", 0.5009, 0.5011, 0.6066], ["Ga", 0.6668, 0.8342, 0.6049], ["Ga", 0.4975, 0.9984, 0.6049], ["Ga", 0.6682, 0.3355, 0.604], ["Ga", 0.8331, 0.6647, 0.6054], ["Ga", 0.8285, 0.1636, 0.6065], ["N", 0.1672, 0.6676, 0.5921], ["N", 0.3294, 0.9987, 0.5927], ["N", 0.1643, 0.1617, 0.5926], ["N", 0.3332, 0.4985, 0.5923], ["N", 0.4978, 0.8313, 0.5919], ["N", 0.4984, 0.3339, 0.5926], ["N", 0.667, 0.6658, 0.5922], ["N", 0.8338, 0.9996, 0.5918], ["N", 0.6648, 0.1665, 0.5915], ["N", 0.8358, 0.5006, 0.5913], ["N", 0.9993, 0.8333, 0.5931], ["N", 0.9977, 0.3299, 0.5924], ["Ga", 0.1669, 0.6673, 0.5501], ["Ga", 0.3322, 0.9998, 0.5505], ["Ga", 0.1663, 0.1655, 0.5505], ["Ga", 0.3335, 0.4999, 0.5502], ["Ga", 0.4995, 0.8329, 0.5498], ["Ga", 0.4991, 0.3333, 0.5502], ["Ga", 0.6666, 0.6663, 0.55], ["Ga", 0.8341, 0.0003, 0.55], ["Ga", 0.6669, 0.1666, 0.5497], ["Ga", 0.8339, 0.5004, 0.5495], ["Ga", 0.0004, 0.8339, 0.5506], ["Ga", 0.9996, 0.3325, 0.5501], ["N", 0.0, 0.5, 0.5361], ["N", 0.1667, 0.8333, 0.5361], ["N", 0.0, 0.0, 0.5361], ["N", 0.1667, 0.3333, 0.5361], ["N", 0.3333, 0.6667, 0.5361], ["N", 0.3333, 0.1667, 0.5361], ["N", 0.5, 0.5, 0.5361], ["N", 0.6667, 0.8333, 0.5361], ["N", 0.5, 0.0, 0.5361], ["N", 0.6667, 0.3333, 0.5361], ["N", 0.8333, 0.6667, 0.5361], ["N", 0.8333, 0.1667, 0.5361], ["Ga", 0.0, 0.5, 0.4938], ["Ga", 0.1667, 0.8333, 0.4938], ["Ga", 0.0, 0.0, 0.4938], ["Ga", 0.1667, 0.3333, 0.4938], ["Ga", 0.3333, 0.6667, 0.4938], ["Ga", 0.3333, 0.1667, 0.4938], ["Ga", 0.5, 0.5, 0.4938], ["Ga", 0.6667, 0.8333, 0.4938], ["Ga", 0.5, 0.0, 0.4938], ["Ga", 0.6667, 0.3333, 0.4938], ["Ga", 0.8333, 0.6667, 0.4938], ["Ga", 0.8333, 0.1667, 0.4938], ["N", 0.1667, 0.6667, 0.48], ["N", 0.3333, 1.0, 0.48], ["N", 0.1667, 0.1667, 0.48], ["N", 0.3333, 0.5, 0.48], ["N", 0.5, 0.8333, 0.48], ["N", 0.5, 0.3333, 0.48], ["N", 0.6667, 0.6667, 0.48], ["N", 0.8333, 1.0, 0.48], ["N", 0.6667, 0.1667, 0.48], ["N", 0.8333, 0.5, 0.48], ["N", 0.0, 0.8333, 0.48], ["N", 1.0, 0.3333, 0.48], ["Ga", 0.1667, 0.6667, 0.4377], ["Ga", 0.3333, 1.0, 0.4377], ["Ga", 0.1667, 0.1667, 0.4377], ["Ga", 0.3333, 0.5, 0.4377], ["Ga", 0.5, 0.8333, 0.4377], ["Ga", 0.5, 0.3333, 0.4377], ["Ga", 0.6667, 0.6667, 0.4377], ["Ga", 0.8333, 1.0, 0.4377], ["Ga", 0.6667, 0.1667, 0.4377], ["Ga", 0.8333, 0.5, 0.4377], ["Ga", 0.0, 0.8333, 0.4377], ["Ga", 1.0, 0.3333, 0.4377], ["N", 0.0, 0.5, 0.4239], ["N", 0.1667, 0.8333, 0.4239], ["N", 0.0, 0.0, 0.4239], ["N", 0.1667, 0.3333, 0.4239], ["N", 0.3333, 0.6667, 0.4239], ["N", 0.3333, 0.1667, 0.4239], ["N", 0.5, 0.5, 0.4239], ["N", 0.6667, 0.8333, 0.4239], ["N", 0.5, 0.0, 0.4239], ["N", 0.6667, 0.3333, 0.4239], ["N", 0.8333, 0.6667, 0.4239], ["N", 0.8333, 0.1667, 0.4239], ["Ga", 0.0, 0.5, 0.3816], ["Ga", 0.1667, 0.8333, 0.3816], ["Ga", 0.0, 0.0, 0.3816], ["Ga", 0.1667, 0.3333, 0.3816], ["Ga", 0.3333, 0.6667, 0.3816], ["Ga", 0.3333, 0.1667, 0.3816], ["Ga", 0.5, 0.5, 0.3816], ["Ga", 0.6667, 0.8333, 0.3816], ["Ga", 0.5, 0.0, 0.3816], ["Ga", 0.6667, 0.3333, 0.3816], ["Ga", 0.8333, 0.6667, 0.3816], ["Ga", 0.8333, 0.1667, 0.3816], ["N", 0.1667, 0.6667, 0.3678], ["N", 0.3333, 1.0, 0.3678], ["N", 0.1667, 0.1667, 0.3678], ["N", 0.3333, 0.5, 0.3678], ["N", 0.5, 0.8333, 0.3678], ["N", 0.5, 0.3333, 0.3678], ["N", 0.6667, 0.6667, 0.3678], ["N", 0.8333, 1.0, 0.3678], ["N", 0.6667, 0.1667, 0.3678], ["N", 0.8333, 0.5, 0.3678], ["N", 0.0, 0.8333, 0.3678], ["N", 1.0, 0.3333, 0.3678], ["H", 0.3333, 1.0, 0.3458], ["H", 0.1667, 0.1667, 0.3458], ["H", 0.3333, 0.5, 0.3458], ["H", 0.5, 0.8333, 0.3458], ["H", 0.6667, 0.6667, 0.3458], ["H", 0.6667, 0.1667, 0.3458], ["H", 0.8333, 0.5, 0.3458], ["H", 0.0, 0.8333, 0.3458], ["H", 1.0, 0.3333, 0.3458], ["Ga", 0.9987, 0.492, 0.0003], ["Ga", 0.167, 0.8308, 0.0014], ["Ga", 0.9993, 0.9964, 0.0005], ["Ga", 0.1679, 0.3317, 0.9988], ["Ga", 0.3332, 0.6622, 0.0008], ["Ga", 0.3354, 0.1659, 0.0016], ["Ga", 0.5037, 0.4993, 0.0002], ["Ga", 0.6685, 0.8307, 0.0015], ["Ga", 0.4991, 0.9949, 0.0002], ["Ga", 0.668, 0.3297, 0.9992], ["Ga", 0.8339, 0.659, 0.0005], ["Ga", 0.8352, 0.1621, 0.9996], ["N", 0.1651, 0.6623, 0.0136], ["N", 0.3345, 0.9979, 0.0145], ["N", 0.1666, 0.165, 0.0136], ["N", 0.3351, 0.4966, 0.0134], ["N", 0.5, 0.8294, 0.0141], ["N", 0.5029, 0.3324, 0.0137], ["N", 0.6688, 0.6636, 0.0145], ["N", 0.8348, 0.9976, 0.0145], ["N", 0.6672, 0.1623, 0.0129], ["N", 0.8331, 0.4934, 0.0144], ["N", 0.9992, 0.8288, 0.0137], ["N", 0.001, 0.3275, 0.014], ["Ga", 0.1662, 0.6657, 0.0561], ["Ga", 0.3338, 1.0, 0.0564], ["Ga", 0.1665, 0.1669, 0.0559], ["Ga", 0.3334, 0.4991, 0.0559], ["Ga", 0.5001, 0.833, 0.0562], ["Ga", 0.501, 0.3337, 0.056], ["Ga", 0.667, 0.666, 0.0563], ["Ga", 0.8338, 0.0002, 0.0563], ["Ga", 0.667, 0.1664, 0.0556], ["Ga", 0.833, 0.499, 0.0562], ["Ga", 0.9996, 0.8327, 0.0561], ["Ga", 0.0002, 0.3323, 0.0559], ["N", 0.0, 0.5, 0.0699], ["N", 0.1667, 0.8333, 0.0699], ["N", 0.0, 0.0, 0.0699], ["N", 0.1667, 0.3333, 0.0699], ["N", 0.3333, 0.6667, 0.0699], ["N", 0.3333, 0.1667, 0.0699], ["N", 0.5, 0.5, 0.0699], ["N", 0.6667, 0.8333, 0.0699], ["N", 0.5, 0.0, 0.0699], ["N", 0.6667, 0.3333, 0.0699], ["N", 0.8333, 0.6667, 0.0699], ["N", 0.8333, 0.1667, 0.0699], ["Ga", 0.0, 0.5, 0.1122], ["Ga", 0.1667, 0.8333, 0.1122], ["Ga", 0.0, 0.0, 0.1122], ["Ga", 0.1667, 0.3333, 0.1122], ["Ga", 0.3333, 0.6667, 0.1122], ["Ga", 0.3333, 0.1667, 0.1122], ["Ga", 0.5, 0.5, 0.1122], ["Ga", 0.6667, 0.8333, 0.1122], ["Ga", 0.5, 0.0, 0.1122], ["Ga", 0.6667, 0.3333, 0.1122], ["Ga", 0.8333, 0.6667, 0.1122], ["Ga", 0.8333, 0.1667, 0.1122], ["N", 0.1667, 0.6667, 0.126], ["N", 0.3333, 1.0, 0.126], ["N", 0.1667, 0.1667, 0.126], ["N", 0.3333, 0.5, 0.126], ["N", 0.5, 0.8333, 0.126], ["N", 0.5, 0.3333, 0.126], ["N", 0.6667, 0.6667, 0.126], ["N", 0.8333, 1.0, 0.126], ["N", 0.6667, 0.1667, 0.126], ["N", 0.8333, 0.5, 0.126], ["N", 0.0, 0.8333, 0.126], ["N", 1.0, 0.3333, 0.126], ["Ga", 0.1667, 0.6667, 0.1683], ["Ga", 0.3333, 1.0, 0.1683], ["Ga", 0.1667, 0.1667, 0.1683], ["Ga", 0.3333, 0.5, 0.1683], ["Ga", 0.5, 0.8333, 0.1683], ["Ga", 0.5, 0.3333, 0.1683], ["Ga", 0.6667, 0.6667, 0.1683], ["Ga", 0.8333, 1.0, 0.1683], ["Ga", 0.6667, 0.1667, 0.1683], ["Ga", 0.8333, 0.5, 0.1683], ["Ga", 0.0, 0.8333, 0.1683], ["Ga", 1.0, 0.3333, 0.1683], ["N", 0.0, 0.5, 0.1821], ["N", 0.1667, 0.8333, 0.1821], ["N", 0.0, 0.0, 0.1821], ["N", 0.1667, 0.3333, 0.1821], ["N", 0.3333, 0.6667, 0.1821], ["N", 0.3333, 0.1667, 0.1821], ["N", 0.5, 0.5, 0.1821], ["N", 0.6667, 0.8333, 0.1821], ["N", 0.5, 0.0, 0.1821], ["N", 0.6667, 0.3333, 0.1821], ["N", 0.8333, 0.6667, 0.1821], ["N", 0.8333, 0.1667, 0.1821], ["Ga", 0.0, 0.5, 0.2244], ["Ga", 0.1667, 0.8333, 0.2244], ["Ga", 0.0, 0.0, 0.2244], ["Ga", 0.1667, 0.3333, 0.2244], ["Ga", 0.3333, 0.6667, 0.2244], ["Ga", 0.3333, 0.1667, 0.2244], ["Ga", 0.5, 0.5, 0.2244], ["Ga", 0.6667, 0.8333, 0.2244], ["Ga", 0.5, 0.0, 0.2244], ["Ga", 0.6667, 0.3333, 0.2244], ["Ga", 0.8333, 0.6667, 0.2244], ["Ga", 0.8333, 0.1667, 0.2244], ["N", 0.1667, 0.6667, 0.2382], ["N", 0.3333, 1.0, 0.2382], ["N", 0.1667, 0.1667, 0.2382], ["N", 0.3333, 0.5, 0.2382], ["N", 0.5, 0.8333, 0.2382], ["N", 0.5, 0.3333, 0.2382], ["N", 0.6667, 0.6667, 0.2382], ["N", 0.8333, 1.0, 0.2382], ["N", 0.6667, 0.1667, 0.2382], ["N", 0.8333, 0.5, 0.2382], ["N", 0.0, 0.8333, 0.2382], ["N", 1.0, 0.3333, 0.2382], ["H", 0.3333, 1.0, 0.2602], ["H", 0.1667, 0.1667, 0.2602], ["H", 0.3333, 0.5, 0.2602], ["H", 0.5, 0.8333, 0.2602], ["H", 0.6667, 0.6667, 0.2602], ["H", 0.6667, 0.1667, 0.2602], ["H", 0.8333, 0.5, 0.2602], ["H", 0.0, 0.8333, 0.2602], ["H", 1.0, 0.3333, 0.2602], ["Ga", 0.1514, 0.6546, 0.6656], ["Sc", 0.4158, 0.005, 0.7217], ["Ga", 0.3286, 0.7912, 0.8377], ["O", 0.9775, 0.8951, 0.8087], ["O", 0.7759, 0.9914, 0.6961], ["O", 0.6607, 0.8114, 0.7526], ["O", 0.7202, 0.6079, 0.7986], ["O", 0.8259, 0.3267, 0.7943], ["O", 0.8188, 0.2347, 0.7459], ["O", 0.6955, 0.8274, 0.9625], ["O", 0.0057, 0.5454, 0.7479], ["O", 0.5008, 0.5253, 0.6478], ["O", 0.2298, 0.3547, 0.8105], ["Ga", 0.1738, 0.0064, 0.9465], ["Ga", 0.3188, 0.4829, 0.6608], ["Ga", 0.5605, 0.8119, 0.889], ["Sc", 0.3312, 0.0153, 0.8837], ["O", 0.0099, 0.9931, 0.9601], ["O", 0.3462, 0.6773, 0.7514], ["O", 0.9951, 0.6632, 0.69], ["Sc", 0.8091, 0.8101, 0.7783], ["O", 0.1249, 0.3691, 0.7491], ["Sc", 0.5191, 0.8396, 0.7773], ["Sc", 0.1738, 0.2143, 0.8926], ["Ga", 0.9983, 0.3248, 0.9379], ["O", 0.1681, 0.357, 0.959], ["O", 0.8979, 0.7763, 0.8594], ["O", 0.9863, 0.9875, 0.6487], ["Ga", 0.7996, 0.2243, 0.7062], ["O", 0.402, 0.1938, 0.864], ["O", 0.3054, 0.6406, 0.6461], ["O", 0.4908, 0.977, 0.9598], ["O", 0.2112, 0.621, 0.8559], ["O", 0.5099, 0.441, 0.8482], ["Ga", 0.3765, 0.6891, 0.7119], ["Ga", 0.9107, 0.0875, 0.667], ["Sc", 0.2004, 0.9258, 0.8045], ["O", 0.1783, 0.3217, 0.6449], ["O", 0.6821, 0.4834, 0.905], ["O", 0.6809, 0.3508, 0.6441], ["O", 0.3359, 0.8346, 0.7992], ["Ga", 0.8892, 0.5584, 0.7217], ["O", 0.9689, 0.4564, 0.9615], ["O", 0.8261, 0.0184, 0.8553], ["O", 0.2065, 0.8918, 0.7544], ["O", 0.6611, 0.8301, 0.6444], ["Ga", 0.8407, 0.4953, 0.6616], ["O", 0.9744, 0.6232, 0.904], ["O", 0.8229, 0.6506, 0.646], ["O", 0.8045, 0.3995, 0.6977], ["O", 0.5292, 0.0058, 0.7531], ["Ga", 0.1608, 0.4456, 0.8345], ["Sc", 0.8947, 0.6632, 0.824], ["O", 0.6359, 0.0372, 0.801], ["O", 0.3081, 0.1377, 0.8005], ["O", 0.5149, 0.1722, 0.9108], ["O", 0.4238, 0.6457, 0.8048], ["O", 0.1145, 0.9716, 0.6955], ["O", 0.3249, 0.6653, 0.9608], ["O", 0.295, 0.3799, 0.6958], ["O", 0.1953, 0.0454, 0.9084], ["O", 0.2416, 0.159, 0.7387], ["Sc", 0.2971, 0.4851, 0.7766], ["O", 0.9988, 0.5054, 0.6452], ["O", 0.9298, 0.9127, 0.7445], ["O", 0.9817, 0.3394, 0.8509], ["O", 0.1189, 0.1089, 0.8551], ["O", 0.1252, 0.5052, 0.7958], ["Sc", 0.6073, 0.3352, 0.869], ["Sc", 0.6465, 0.134, 0.934], ["Sc", 0.5703, 0.6272, 0.8238], ["Sc", 0.1713, 0.689, 0.7708], ["O", 0.8035, 0.7549, 0.6913], ["O", 0.188, 0.8538, 0.9609], ["Ga", 0.1444, 0.63, 0.8933], ["Sc", 0.265, 0.1787, 0.6856], ["Sc", 0.8379, 0.4778, 0.9347], ["O", 0.1425, 0.4848, 0.9146], ["O", 0.6777, 0.9819, 0.9092], ["O", 0.8313, 0.2975, 0.9153], ["Ga", 0.9758, 0.3823, 0.7669], ["O", 0.8369, 0.1457, 0.9594], ["O", 0.4249, 0.169, 0.7005], ["O", 0.6544, 0.3129, 0.9586], ["O", 0.5836, 0.687, 0.8657], ["O", 0.3539, 0.1748, 0.6473], ["O", 0.7886, 0.778, 0.9152], ["Ga", 0.6521, 0.684, 0.6656], ["O", 0.2553, 0.3915, 0.8654], ["O", 0.8127, 0.6226, 0.9611], ["Ga", 0.8341, 0.3458, 0.8328], ["Sc", 0.3062, 0.257, 0.8338], ["O", 0.507, 0.8835, 0.8566], ["Ga", 0.6705, 0.966, 0.8323], ["Ga", 0.3762, 0.2332, 0.7661], ["O", 0.7709, 0.5943, 0.743], ["Ga", 0.7675, 0.8527, 0.7192], ["O", 0.1394, 0.8064, 0.6477], ["Ga", 0.6806, 0.6659, 0.9458], ["Ga", 0.9515, 0.9579, 0.8441], ["Ga", 0.1359, 0.3757, 0.7099], ["Ga", 0.6399, 0.4728, 0.7672], ["O", 0.0597, 0.7135, 0.8022], ["O", 0.2488, 0.9022, 0.8477], ["O", 0.3857, 0.8481, 0.6969], ["O", 0.988, 0.1704, 0.9107], ["O", 0.3314, 0.167, 0.9615], ["Ga", 0.6673, 0.1717, 0.7722], ["O", 0.8036, 0.1334, 0.6453], ["O", 0.5164, 0.5082, 0.9594], ["Sc", 0.4853, 0.3144, 0.9352], ["O", 0.4484, 0.6443, 0.9106], ["Sc", 0.8511, 0.1887, 0.8794], ["Sc", 0.8417, 0.9787, 0.9344], ["Sc", 0.5832, 0.9245, 0.673], ["Ga", 0.3295, 0.8223, 0.9447], ["Ga", 0.9892, 0.8207, 0.6708], ["O", 0.2912, 0.8116, 0.9061], ["O", 0.9723, 0.2454, 0.6932], ["O", 0.2004, 0.5607, 0.6959], ["Ga", 0.4374, 0.5087, 0.8802], ["O", 0.7999, 0.4832, 0.8466], ["O", 0.5715, 0.2782, 0.7675], ["Ga", 0.8367, 0.6693, 0.8918], ["O", 0.6997, 0.2114, 0.8581], ["O", 0.4522, 0.4289, 0.7701], ["O", 0.6175, 0.1052, 0.6953], ["O", 0.6925, 0.8331, 0.8108], ["O", 0.5386, 0.7181, 0.6944], ["Sc", 0.531, 0.1788, 0.6643], ["Ga", 0.1114, 0.9702, 0.7356], ["O", 0.3604, 0.375, 0.9134], ["O", 0.4987, 0.0028, 0.6444], ["Ga", 0.3053, 0.5125, 0.9352]]}, "structure_after_r2scan": {"lattice_angstrom": [[9.567, 5.524, 0.0], [-9.567, 5.524, 0.0], [0.0, 0.0, 46.3]], "sites_fractional": [["Ga", 0.0011, 0.4995, 0.6051], ["Ga", 0.1642, 0.8328, 0.6075], ["Ga", 0.9962, 0.999, 0.6073], ["Ga", 0.1642, 0.3294, 0.6059], ["Ga", 0.3305, 0.6656, 0.6058], ["Ga", 0.3317, 0.1675, 0.6076], ["Ga", 0.5004, 0.5023, 0.6066], ["Ga", 0.6659, 0.8349, 0.6049], ["Ga", 0.4976, 0.9993, 0.6051], ["Ga", 0.6681, 0.3363, 0.604], ["Ga", 0.8323, 0.6655, 0.6053], ["Ga", 0.8282, 0.1641, 0.6064], ["N", 0.1661, 0.6683, 0.5921], ["N", 0.3294, 0.9995, 0.5928], ["N", 0.1642, 0.1623, 0.5926], ["N", 0.3328, 0.4995, 0.5923], ["N", 0.497, 0.8319, 0.5919], ["N", 0.4985, 0.3352, 0.5926], ["N", 0.6662, 0.6666, 0.5921], ["N", 0.833, 0.0, 0.5917], ["N", 0.6646, 0.1673, 0.5915], ["N", 0.8355, 0.5016, 0.5913], ["N", 0.9986, 0.834, 0.593], ["N", 0.9977, 0.3312, 0.5925], ["Ga", 0.1669, 0.6675, 0.5501], ["Ga", 0.3324, 1.0, 0.5506], ["Ga", 0.1664, 0.1656, 0.5505], ["Ga", 0.3334, 0.5, 0.5502], ["Ga", 0.4994, 0.8331, 0.5499], ["Ga", 0.4991, 0.3335, 0.5503], ["Ga", 0.6664, 0.6664, 0.55], ["Ga", 0.834, 0.0003, 0.55], ["Ga", 0.6668, 0.1666, 0.5498], ["Ga", 0.8339, 0.5005, 0.5495], ["Ga", 0.0003, 0.8341, 0.5506], ["Ga", 0.9996, 0.3327, 0.5503], ["N", 0.0, 0.5, 0.5361], ["N", 0.1667, 0.8333, 0.5361], ["N", 0.0, 0.0, 0.5361], ["N", 0.1667, 0.3333, 0.5361], ["N", 0.3333, 0.6667, 0.5361], ["N", 0.3333, 0.1667, 0.5361], ["N", 0.5, 0.5, 0.5361], ["N", 0.6667, 0.8333, 0.5361], ["N", 0.5, 0.0, 0.5361], ["N", 0.6667, 0.3333, 0.5361], ["N", 0.8333, 0.6667, 0.5361], ["N", 0.8333, 0.1667, 0.5361], ["Ga", 0.0, 0.5, 0.4938], ["Ga", 0.1667, 0.8333, 0.4938], ["Ga", 0.0, 0.0, 0.4938], ["Ga", 0.1667, 0.3333, 0.4938], ["Ga", 0.3333, 0.6667, 0.4938], ["Ga", 0.3333, 0.1667, 0.4938], ["Ga", 0.5, 0.5, 0.4938], ["Ga", 0.6667, 0.8333, 0.4938], ["Ga", 0.5, 0.0, 0.4938], ["Ga", 0.6667, 0.3333, 0.4938], ["Ga", 0.8333, 0.6667, 0.4938], ["Ga", 0.8333, 0.1667, 0.4938], ["N", 0.1667, 0.6667, 0.48], ["N", 0.3333, 1.0, 0.48], ["N", 0.1667, 0.1667, 0.48], ["N", 0.3333, 0.5, 0.48], ["N", 0.5, 0.8333, 0.48], ["N", 0.5, 0.3333, 0.48], ["N", 0.6667, 0.6667, 0.48], ["N", 0.8333, 1.0, 0.48], ["N", 0.6667, 0.1667, 0.48], ["N", 0.8333, 0.5, 0.48], ["N", 0.0, 0.8333, 0.48], ["N", 1.0, 0.3333, 0.48], ["Ga", 0.1667, 0.6667, 0.4377], ["Ga", 0.3333, 1.0, 0.4377], ["Ga", 0.1667, 0.1667, 0.4377], ["Ga", 0.3333, 0.5, 0.4377], ["Ga", 0.5, 0.8333, 0.4377], ["Ga", 0.5, 0.3333, 0.4377], ["Ga", 0.6667, 0.6667, 0.4377], ["Ga", 0.8333, 1.0, 0.4377], ["Ga", 0.6667, 0.1667, 0.4377], ["Ga", 0.8333, 0.5, 0.4377], ["Ga", 0.0, 0.8333, 0.4377], ["Ga", 1.0, 0.3333, 0.4377], ["N", 0.0, 0.5, 0.4239], ["N", 0.1667, 0.8333, 0.4239], ["N", 0.0, 0.0, 0.4239], ["N", 0.1667, 0.3333, 0.4239], ["N", 0.3333, 0.6667, 0.4239], ["N", 0.3333, 0.1667, 0.4239], ["N", 0.5, 0.5, 0.4239], ["N", 0.6667, 0.8333, 0.4239], ["N", 0.5, 0.0, 0.4239], ["N", 0.6667, 0.3333, 0.4239], ["N", 0.8333, 0.6667, 0.4239], ["N", 0.8333, 0.1667, 0.4239], ["Ga", 0.0, 0.5, 0.3816], ["Ga", 0.1667, 0.8333, 0.3816], ["Ga", 0.0, 0.0, 0.3816], ["Ga", 0.1667, 0.3333, 0.3816], ["Ga", 0.3333, 0.6667, 0.3816], ["Ga", 0.3333, 0.1667, 0.3816], ["Ga", 0.5, 0.5, 0.3816], ["Ga", 0.6667, 0.8333, 0.3816], ["Ga", 0.5, 0.0, 0.3816], ["Ga", 0.6667, 0.3333, 0.3816], ["Ga", 0.8333, 0.6667, 0.3816], ["Ga", 0.8333, 0.1667, 0.3816], ["N", 0.1667, 0.6667, 0.3678], ["N", 0.3333, 1.0, 0.3678], ["N", 0.1667, 0.1667, 0.3678], ["N", 0.3333, 0.5, 0.3678], ["N", 0.5, 0.8333, 0.3678], ["N", 0.5, 0.3333, 0.3678], ["N", 0.6667, 0.6667, 0.3678], ["N", 0.8333, 1.0, 0.3678], ["N", 0.6667, 0.1667, 0.3678], ["N", 0.8333, 0.5, 0.3678], ["N", 0.0, 0.8333, 0.3678], ["N", 1.0, 0.3333, 0.3678], ["H", 0.3333, 1.0, 0.3458], ["H", 0.1667, 0.1667, 0.3458], ["H", 0.3333, 0.5, 0.3458], ["H", 0.5, 0.8333, 0.3458], ["H", 0.6667, 0.6667, 0.3458], ["H", 0.6667, 0.1667, 0.3458], ["H", 0.8333, 0.5, 0.3458], ["H", 0.0, 0.8333, 0.3458], ["H", 1.0, 0.3333, 0.3458], ["Ga", 0.9996, 0.4964, 0.0002], ["Ga", 0.1676, 0.8352, 0.001], ["Ga", 0.0001, 0.0005, 0.0002], ["Ga", 0.1691, 0.3361, 0.9985], ["Ga", 0.3338, 0.6668, 0.0007], ["Ga", 0.3365, 0.1698, 0.0015], ["Ga", 0.5048, 0.5038, 0.0], ["Ga", 0.6694, 0.835, 0.0015], ["Ga", 0.5003, 0.9994, 1.0], ["Ga", 0.669, 0.3338, 0.9991], ["Ga", 0.8346, 0.6631, 0.0004], ["Ga", 0.8362, 0.1662, 0.9995], ["N", 0.1658, 0.6667, 0.0135], ["N", 0.3356, 0.0018, 0.0144], ["N", 0.1676, 0.169, 0.0134], ["N", 0.3362, 0.5009, 0.0133], ["N", 0.501, 0.8336, 0.014], ["N", 0.5039, 0.3365, 0.0136], ["N", 0.6698, 0.6677, 0.0144], ["N", 0.8361, 0.0017, 0.0144], ["N", 0.6681, 0.1663, 0.0129], ["N", 0.8339, 0.4973, 0.0143], ["N", 0.0001, 0.8329, 0.0135], ["N", 0.0023, 0.3316, 0.0139], ["Ga", 0.1661, 0.6664, 0.056], ["Ga", 0.334, 0.0003, 0.0564], ["Ga", 0.1665, 0.1675, 0.0558], ["Ga", 0.3335, 0.4996, 0.0558], ["Ga", 0.5002, 0.8335, 0.0562], ["Ga", 0.5011, 0.3342, 0.056], ["Ga", 0.6671, 0.6666, 0.0563], ["Ga", 0.834, 0.0007, 0.0562], ["Ga", 0.6671, 0.1668, 0.0556], ["Ga", 0.8332, 0.4994, 0.0561], ["Ga", 0.9997, 0.8332, 0.056], ["Ga", 0.0004, 0.3328, 0.0558], ["N", 0.0, 0.5, 0.0699], ["N", 0.1667, 0.8333, 0.0699], ["N", 0.0, 0.0, 0.0699], ["N", 0.1667, 0.3333, 0.0699], ["N", 0.3333, 0.6667, 0.0699], ["N", 0.3333, 0.1667, 0.0699], ["N", 0.5, 0.5, 0.0699], ["N", 0.6667, 0.8333, 0.0699], ["N", 0.5, 0.0, 0.0699], ["N", 0.6667, 0.3333, 0.0699], ["N", 0.8333, 0.6667, 0.0699], ["N", 0.8333, 0.1667, 0.0699], ["Ga", 0.0, 0.5, 0.1122], ["Ga", 0.1667, 0.8333, 0.1122], ["Ga", 0.0, 0.0, 0.1122], ["Ga", 0.1667, 0.3333, 0.1122], ["Ga", 0.3333, 0.6667, 0.1122], ["Ga", 0.3333, 0.1667, 0.1122], ["Ga", 0.5, 0.5, 0.1122], ["Ga", 0.6667, 0.8333, 0.1122], ["Ga", 0.5, 0.0, 0.1122], ["Ga", 0.6667, 0.3333, 0.1122], ["Ga", 0.8333, 0.6667, 0.1122], ["Ga", 0.8333, 0.1667, 0.1122], ["N", 0.1667, 0.6667, 0.126], ["N", 0.3333, 1.0, 0.126], ["N", 0.1667, 0.1667, 0.126], ["N", 0.3333, 0.5, 0.126], ["N", 0.5, 0.8333, 0.126], ["N", 0.5, 0.3333, 0.126], ["N", 0.6667, 0.6667, 0.126], ["N", 0.8333, 1.0, 0.126], ["N", 0.6667, 0.1667, 0.126], ["N", 0.8333, 0.5, 0.126], ["N", 0.0, 0.8333, 0.126], ["N", 1.0, 0.3333, 0.126], ["Ga", 0.1667, 0.6667, 0.1683], ["Ga", 0.3333, 1.0, 0.1683], ["Ga", 0.1667, 0.1667, 0.1683], ["Ga", 0.3333, 0.5, 0.1683], ["Ga", 0.5, 0.8333, 0.1683], ["Ga", 0.5, 0.3333, 0.1683], ["Ga", 0.6667, 0.6667, 0.1683], ["Ga", 0.8333, 1.0, 0.1683], ["Ga", 0.6667, 0.1667, 0.1683], ["Ga", 0.8333, 0.5, 0.1683], ["Ga", 0.0, 0.8333, 0.1683], ["Ga", 1.0, 0.3333, 0.1683], ["N", 0.0, 0.5, 0.1821], ["N", 0.1667, 0.8333, 0.1821], ["N", 0.0, 0.0, 0.1821], ["N", 0.1667, 0.3333, 0.1821], ["N", 0.3333, 0.6667, 0.1821], ["N", 0.3333, 0.1667, 0.1821], ["N", 0.5, 0.5, 0.1821], ["N", 0.6667, 0.8333, 0.1821], ["N", 0.5, 0.0, 0.1821], ["N", 0.6667, 0.3333, 0.1821], ["N", 0.8333, 0.6667, 0.1821], ["N", 0.8333, 0.1667, 0.1821], ["Ga", 0.0, 0.5, 0.2244], ["Ga", 0.1667, 0.8333, 0.2244], ["Ga", 0.0, 0.0, 0.2244], ["Ga", 0.1667, 0.3333, 0.2244], ["Ga", 0.3333, 0.6667, 0.2244], ["Ga", 0.3333, 0.1667, 0.2244], ["Ga", 0.5, 0.5, 0.2244], ["Ga", 0.6667, 0.8333, 0.2244], ["Ga", 0.5, 0.0, 0.2244], ["Ga", 0.6667, 0.3333, 0.2244], ["Ga", 0.8333, 0.6667, 0.2244], ["Ga", 0.8333, 0.1667, 0.2244], ["N", 0.1667, 0.6667, 0.2382], ["N", 0.3333, 1.0, 0.2382], ["N", 0.1667, 0.1667, 0.2382], ["N", 0.3333, 0.5, 0.2382], ["N", 0.5, 0.8333, 0.2382], ["N", 0.5, 0.3333, 0.2382], ["N", 0.6667, 0.6667, 0.2382], ["N", 0.8333, 1.0, 0.2382], ["N", 0.6667, 0.1667, 0.2382], ["N", 0.8333, 0.5, 0.2382], ["N", 0.0, 0.8333, 0.2382], ["N", 1.0, 0.3333, 0.2382], ["H", 0.3333, 1.0, 0.2602], ["H", 0.1667, 0.1667, 0.2602], ["H", 0.3333, 0.5, 0.2602], ["H", 0.5, 0.8333, 0.2602], ["H", 0.6667, 0.6667, 0.2602], ["H", 0.6667, 0.1667, 0.2602], ["H", 0.8333, 0.5, 0.2602], ["H", 0.0, 0.8333, 0.2602], ["H", 1.0, 0.3333, 0.2602], ["Ga", 0.149, 0.6583, 0.666], ["Sc", 0.4168, 0.0113, 0.7226], ["Ga", 0.3308, 0.8021, 0.8381], ["O", 0.9806, 0.9094, 0.8097], ["O", 0.7788, 0.9942, 0.6961], ["O", 0.6654, 0.8231, 0.753], ["O", 0.7243, 0.6237, 0.7985], ["O", 0.8275, 0.3425, 0.7946], ["O", 0.8216, 0.2466, 0.7465], ["O", 0.6951, 0.8353, 0.9624], ["O", 0.0089, 0.5572, 0.7479], ["O", 0.4991, 0.529, 0.6476], ["O", 0.23, 0.3648, 0.8109], ["Ga", 0.1755, 0.0164, 0.9462], ["Ga", 0.3173, 0.4858, 0.6608], ["Ga", 0.5605, 0.8224, 0.8896], ["Sc", 0.335, 0.0268, 0.8833], ["O", 0.0111, 0.0017, 0.9598], ["O", 0.3503, 0.6889, 0.7519], ["O", 0.9954, 0.6696, 0.6901], ["Sc", 0.814, 0.8277, 0.7794], ["O", 0.1267, 0.3808, 0.7497], ["Sc", 0.5248, 0.8528, 0.778], ["Sc", 0.1759, 0.2272, 0.8932], ["Ga", 0.9994, 0.3337, 0.9381], ["O", 0.1708, 0.3655, 0.9586], ["O", 0.8979, 0.7874, 0.8596], ["O", 0.9837, 0.9888, 0.6484], ["Ga", 0.8014, 0.2324, 0.7069], ["O", 0.4103, 0.1991, 0.8615], ["O", 0.3001, 0.6398, 0.6458], ["O", 0.4923, 0.9868, 0.9595], ["O", 0.2114, 0.6323, 0.8561], ["O", 0.5118, 0.4522, 0.8487], ["Ga", 0.3759, 0.6964, 0.7123], ["Ga", 0.9134, 0.0932, 0.6675], ["Sc", 0.2041, 0.9379, 0.8049], ["O", 0.1796, 0.3227, 0.6448], ["O", 0.6862, 0.4954, 0.9053], ["O", 0.6814, 0.3521, 0.644], ["O", 0.3372, 0.8451, 0.7997], ["Ga", 0.8892, 0.5652, 0.7219], ["O", 0.9717, 0.4654, 0.9614], ["O", 0.8305, 0.0322, 0.8554], ["O", 0.2159, 0.9049, 0.7534], ["O", 0.657, 0.8307, 0.6443], ["Ga", 0.839, 0.499, 0.6618], ["O", 0.9761, 0.6328, 0.9037], ["O", 0.8221, 0.6528, 0.6458], ["O", 0.8046, 0.4059, 0.698], ["O", 0.5352, 0.0161, 0.7537], ["Ga", 0.1637, 0.4574, 0.8349], ["Sc", 0.8981, 0.6762, 0.8241], ["O", 0.6394, 0.0521, 0.8019], ["O", 0.306, 0.1486, 0.8002], ["O", 0.5197, 0.187, 0.9102], ["O", 0.4256, 0.6559, 0.8055], ["O", 0.114, 0.9802, 0.6953], ["O", 0.325, 0.6748, 0.9607], ["O", 0.2934, 0.3851, 0.6958], ["O", 0.2008, 0.059, 0.9083], ["O", 0.244, 0.1694, 0.7385], ["Sc", 0.2992, 0.4965, 0.7771], ["O", 0.9973, 0.5098, 0.6453], ["O", 0.9338, 0.9177, 0.7447], ["O", 0.9841, 0.3513, 0.8509], ["O", 0.1234, 0.1223, 0.8558], ["O", 0.1285, 0.5188, 0.7962], ["Sc", 0.6095, 0.3444, 0.8693], ["Sc", 0.6485, 0.1455, 0.934], ["Sc", 0.5732, 0.6396, 0.8242], ["Sc", 0.1749, 0.7009, 0.7708], ["O", 0.8027, 0.7589, 0.6911], ["O", 0.1892, 0.8632, 0.9606], ["Ga", 0.1467, 0.641, 0.8935], ["Sc", 0.2676, 0.1855, 0.6853], ["Sc", 0.8411, 0.4887, 0.9347], ["O", 0.1435, 0.4942, 0.9144], ["O", 0.6796, 0.993, 0.9092], ["O", 0.8333, 0.3086, 0.9153], ["Ga", 0.9782, 0.3951, 0.7676], ["O", 0.8381, 0.1547, 0.9593], ["O", 0.4244, 0.1714, 0.7004], ["O", 0.657, 0.3213, 0.9586], ["O", 0.5845, 0.6992, 0.8661], ["O", 0.3556, 0.1782, 0.6471], ["O", 0.7898, 0.788, 0.9153], ["Ga", 0.6488, 0.6867, 0.6662], ["O", 0.2581, 0.4038, 0.8657], ["O", 0.8141, 0.6313, 0.9609], ["Ga", 0.8369, 0.3587, 0.8332], ["Sc", 0.3096, 0.2692, 0.834], ["O", 0.5083, 0.8955, 0.8573], ["Ga", 0.6723, 0.9794, 0.8332], ["Ga", 0.3776, 0.2443, 0.7661], ["O", 0.7676, 0.5991, 0.742], ["Ga", 0.7713, 0.8572, 0.7196], ["O", 0.1388, 0.81, 0.6475], ["Ga", 0.6819, 0.6749, 0.9457], ["Ga", 0.9558, 0.9707, 0.8452], ["Ga", 0.1363, 0.383, 0.7106], ["Ga", 0.6415, 0.4842, 0.7676], ["O", 0.0594, 0.7287, 0.8008], ["O", 0.2483, 0.9108, 0.8478], ["O", 0.3887, 0.8565, 0.6973], ["O", 0.9888, 0.1807, 0.9109], ["O", 0.3333, 0.1752, 0.9615], ["Ga", 0.6697, 0.1842, 0.7728], ["O", 0.8055, 0.1352, 0.6451], ["O", 0.5187, 0.5158, 0.9593], ["Sc", 0.4874, 0.3244, 0.9356], ["O", 0.4497, 0.6537, 0.9111], ["Sc", 0.8541, 0.2011, 0.8795], ["Sc", 0.8416, 0.9881, 0.9345], ["Sc", 0.5861, 0.9295, 0.6734], ["Ga", 0.3311, 0.8325, 0.9447], ["Ga", 0.9888, 0.8261, 0.6709], ["O", 0.2948, 0.8225, 0.9061], ["O", 0.973, 0.2528, 0.6934], ["O", 0.1994, 0.5677, 0.6965], ["Ga", 0.4402, 0.5203, 0.8804], ["O", 0.8008, 0.4953, 0.8466], ["O", 0.5721, 0.2885, 0.7675], ["Ga", 0.8382, 0.6799, 0.892], ["O", 0.7034, 0.2225, 0.8582], ["O", 0.4536, 0.4399, 0.7704], ["O", 0.6215, 0.1113, 0.6954], ["O", 0.691, 0.8467, 0.811], ["O", 0.5361, 0.7212, 0.6945], ["Sc", 0.532, 0.1814, 0.6646], ["Ga", 0.1161, 0.9804, 0.7354], ["O", 0.366, 0.3837, 0.9128], ["O", 0.5015, 0.0063, 0.6444], ["Ga", 0.3052, 0.5241, 0.9353]]}, "definitions": "The barrier for holes is the channel's valence edge less the insulator's, and that for electrons is the insulator's conduction edge less the channel's. By our own rule, the glass's valence edge passes over one filled level for every 20 anions, which in oxides usually puts it 0.2 to 0.7 eV under the highest, and with nitrogen can put it further. Its conduction edge passes over up to as many empty levels that are spread over fewer than ten atoms.", "run_times": ["r²SCAN and HSE06 on the channel's crystal (4 atoms): 11 s on 16 vCPUs (Intel Xeon).", "melt, quench and vibrations of the glass with PET-MAD, 6 runs (120 atoms): 2,672 to 3,173 s each on 4 vCPUs (AMD EPYC).", "r²SCAN relaxation of the glass in the DFT code, 6 runs (120 atoms): 121 to 399 s each on 16 vCPUs (AMD EPYC, Intel Xeon).", "levels of the glass in the DFT code, once with HSE06 and twice with dielectric-dependent PBE0, 6 runs (120 atoms): 369 to 924 s each on 16 vCPUs (AMD EPYC, Intel Xeon).", "melt and quench of the insulator on the channel with PET-MAD, 10 runs (302 atoms): 1,100 to 2,052 s each on 16 vCPUs (AMD EPYC, Intel Xeon).", "r²SCAN relaxation of the stack in the DFT code, 10 runs (392 atoms): 289 to 1,591 s each on 16 vCPUs (AMD EPYC, Intel Xeon)."]}